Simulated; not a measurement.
{"formula": "SrCuSb", "space_group": "P6_3/mmc", "property": "Raman spectrum", "method": {"name": "harmonic modes at Γ, from force constants by displacements in r²SCAN+rVV10, and Raman tensors by perturbation theory in r²SCAN, with Placzek's formula for a powder's areas at 532 nm and 300 K, off resonance", "program": "The DFT code, with our own scripts for the modes, their symmetries and their areas", "known_error": "In our tests on 40 insulators, half of 110 measured Raman lines were met within 1.4%, and nine in ten within 7%."}, "notes": ["Strongest means of largest area. Widths aren't calculated, and a narrow line may stand taller.", "Only a few kinds of bond are examined in naming a mode's motion, so it may also stretch others.", "The k-points can move a metal's low modes far: in our tests a denser mesh raised one by half in one metal, and made a large imaginary one real in another.", "The values leave out spin–orbit coupling."], "caution": "Some of these results are doubtful; see the notes after them.", "structure": {"cell": {"a": 4.494, "c": 8.806}, "sites": [["Sr", "2a", 0, 0, 0], ["Cu", "2c", "1/3", "2/3", 0.25], ["Sb", "2d", "1/3", "2/3", 0.75]], "relaxed_in": "r²SCAN+rVV10", "starting_structure": "a calculated one from the Materials Project"}, "values": {"lines_allowed_by_symmetry": 2, "strongest_line_cm-1": null, "strongest_line_percent_of_area": null, "strongest_line_efficiency_1e-9_per_cm_per_sr": null, "total_efficiency_1e-9_per_cm_per_sr": null, "lines": [{"frequency_cm-1": 68, "symmetry": "E2g", "area_percent_of_strongest": null, "kinetic_energy_and_motion": "Sb 61%, Cu 39%"}, {"frequency_cm-1": 188, "symmetry": "E2g", "area_percent_of_strongest": null, "kinetic_energy_and_motion": "Cu 61%, Sb 39%; stretches Cu–Sb"}], "optical_modes_by_where_symmetry_allows_them": {"Raman": "2E2g", "infrared": "2A2u + 2E1u", "neither Raman nor infrared": "2B1g + B2u + E2u"}, "mean_electronic_permittivity": null}, "ground_state": {"method": "r²SCAN+rVV10", "program": "dft", "energy_above_hull_meV_per_atom": 0, "magnetic_order": "none"}, "notes_on_the_results": {"notes": ["In r²SCAN+rVV10 the crystal has almost no gap, so any laser would be in resonance. So the lines' areas, the permittivity and any longitudinal frequency are unsettled, and nothing that rests on them counts as a value.", "By the unsettled areas, the line of largest area, at 188 cm⁻¹ and of symmetry E2g, has an efficiency of 22.4 × 10⁻⁹ per cm and steradian, and 77% of the area of all the lines. Together, they have 28.9 × 10⁻⁹ per cm and steradian.", "With a least direct gap of only 0.77 eV in r²SCAN+rVV10, the Raman strengths are rough, and in our test a gap of 1.2 eV gave ZnO the wrong strongest line. They grow fast as a gap narrows, so any error in the gap shows in them, and a laser of 2.33 eV that is near the real gap, or above it, gives other strengths, by resonance.", "A separate calculation of its harmonic spectrum, by frozen waves, found no imaginary mode at its own wavevectors.", "The remaining notes are on the crystal's structure and ground state.", "In r²SCAN+rVV10, a gap as narrow as this crystal's is often half the real one, or less.", "Spin–orbit coupling takes the ground state's density of states at the Fermi level from 0.00 to 0.09 per eV per atom."]}, "run_times": {"this_property": ["r²SCAN+rVV10 finite-difference Γ-point phonons with their ground state (6 atoms, 726 k-points): 1.8 min on 16 vCPUs (AMD EPYC).", "r²SCAN DFPT Raman tensors and χ⁽²⁾ with their ground state (6 atoms, 75 k-points, 2,601-point k-mesh for the density and further k-points of its own for the field's response): 12 min on 16 vCPUs (AMD EPYC).", "Together these used 3.8 vCPU-hours."]}}